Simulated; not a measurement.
{"material": "monolayer WSi₂N₄ on NiTe₂", "family": "contacts to monolayer semiconductors", "design": {"channel": "WSi2N4", "contact": "NiTe2", "face": null}, "system": "monolayer WSi₂N₄ on NiTe₂", "channel": "WSi₂N₄", "contact": "NiTe₂", "contact_structure": "1T", "contact_face": "(0001)", "method": "One unstrained sheet on a slab of the contact, relaxed in r²SCAN+rVV10 by our DFT code, with 0.1 eV of Gaussian smearing, from a structure that the learned potential PET-MAD had chosen and relaxed. The free sheet's HSE06 band edges, with spin–orbit shifts from r²SCAN in VASP, are placed by the electrostatic potential at the sheet's innermost atoms. The values are the cells' weighted mean.", "check_against_measurements": {"summary": "Against published spectra of 18 monolayers on clean conductors (such as those of Bruix et al.), hole barriers were 0.20 eV off (root mean square, and 0.64 at worst), and the change from one channel to another 0.13 eV off, while three monolayer transistors' electron barriers (Xing et al. and Liu et al.) were 0.16 to 0.63 eV under the calculated ones. The change from one contact to another is much less sure: in those spectra it was 0.23 eV off, no better than predicting no change (0.20), and in devices, mostly of thicker flakes that were calculated as one sheet, it was 0.34 eV off against 0.42, a gain that rests on one laboratory's series, with only 5 of 14 large calculated changes measured at half their size or more. One more measured contact gave no result, as its relaxation didn't settle. A later comparison, with one spectrum each of MoSSe, WSSe, PtTe₂, phosphorene, arsenene and PbI₂ (such as that of Sakano et al.), was worse: their hole barriers were 0.38 eV off (0.73 for phosphorene), and a change of channel 0.41 eV, against 0.73 for predicting none. Beyond those, only the dichalcogenides of Mo and W, PtSe₂, InSe and GaSe were compared. The other properties, the metallic compounds and most of the other contacts weren't.", "properties": {"electron barrier": {"bar": "missed, with an error of 0.23 eV in a change of contact in spectra, against 0.20 for predicting no change, though it met the bar in devices and, over all the spectra, for a change of channel", "least_change_taken_as_resolved": "0.45 eV"}, "hole barrier": {"bar": "missed, with an error of 0.23 eV in a change of contact in spectra, against 0.20 for predicting no change, though it met the bar in devices and, over all the spectra, for a change of channel", "least_change_taken_as_resolved": "0.45 eV"}}, "failed": {"a barrier's change between two contacts, against spectra": "an error in a change of 0.23 eV, against a bar of 0.40 and 0.20 for predicting no change, though it beat that against devices"}}, "limits": "This is an ideal, clean and static contact to an undoped sheet, unlike a metal that is evaporated straight onto one. The free sheet's edges are moved rigidly, which leaves out the contact's screening of the gap and the mixing of their states. Barriers read from transistors can be far lower. Only pure Fe, Co and Ni have spin, and no charge density wave is looked for, though a contact's free top layer can relax into one. The sheet can shift one thin slab's work function by up to about 0.3 eV.", "definitions": "The electron barrier is the sheet's conduction edge less the Fermi level, and the hole barrier the Fermi level less its valence edge. The spacing is between the two facing planes of atoms. The work of separation parts the two without letting either relax.", "free_sheet": {"structure": "MoSi₂N₄ type (α₁)", "lattice_A": [2.892, 2.892], "ionisation_energy_eV": 5.548, "electron_affinity_eV": 2.854}, "values": {"electron_barrier_eV": 1.583, "hole_barrier_eV": 1.111, "work_function_of_slab_underside_eV": 4.67, "vacuum_level_change_on_adding_sheet_eV": -0.234, "rigid_work_of_separation_J_per_m2": 0.286, "spacing_between_outer_planes_A": 3.555}, "cells": [{"contact_thickness": "2 layers", "contact_strains": [0.0014, 0.0014], "area_A2": 115.88, "weight": 1, "values": {"electron_barrier_eV": 1.583, "hole_barrier_eV": 1.111, "work_function_of_slab_underside_eV": 4.67, "vacuum_level_change_on_adding_sheet_eV": -0.234, "rigid_work_of_separation_J_per_m2": 0.286, "spacing_between_outer_planes_A": 3.555}, "largest_force_eV_per_A": 0.016, "structure_from_learned_potential": {"cell_A": [[11.567, 0.0, 0.0], [-5.784, 10.018, 0.0], [0.0, 0.0, 32.544]], "symbols": ["W", "N", "Si", "N", "N", "Si", "N", "W", "N", "Si", "N", "N", "Si", "N", "W", "N", "Si", "N", "N", "Si", "N", "W", "N", "Si", "N", "N", "Si", "N", "W", "N", "Si", "N", "N", "Si", "N", "W", "N", "Si", "N", "N", "Si", "N", "W", "N", "Si", "N", "N", "Si", "N", "W", "N", "Si", "N", "N", "Si", "N", "W", "N", "Si", "N", "N", "Si", "N", "W", "N", "Si", "N", "N", "Si", "N", "W", "N", "Si", "N", "N", "Si", "N", "W", "N", "Si", "N", "N", "Si", "N", "W", "N", "Si", "N", "N", "Si", "N", "W", "N", "Si", "N", "N", "Si", "N", "W", "N", "Si", "N", "N", "Si", "N", "W", "N", "Si", "N", "N", "Si", "N", "Te", "Te", "Te", "Te", "Te", "Te", "Te", "Te", "Te", "Ni", "Ni", "Ni", "Ni", "Ni", "Ni", "Ni", "Ni", "Ni", "Te", "Te", "Te", "Te", "Te", "Te", "Te", "Te", "Te", "Te", "Te", "Te", "Te", "Te", "Te", "Te", "Te", "Te", "Ni", "Ni", "Ni", "Ni", "Ni", "Ni", "Ni", "Ni", "Ni", "Te", "Te", "Te", "Te", "Te", "Te", "Te", "Te", "Te"], "positions_A": [[5.72, 3.897, 22.038], [5.719, 5.566, 23.308], [5.718, 5.564, 25.034], [7.165, 4.73, 25.542], [5.72, 5.567, 20.768], [5.721, 5.567, 19.043], [7.167, 4.733, 18.536], [4.274, 6.402, 22.038], [4.273, 8.071, 23.307], [4.273, 8.069, 25.033], [5.719, 7.234, 25.542], [4.273, 8.071, 20.767], [4.275, 8.07, 19.04], [5.722, 7.236, 18.537], [2.829, 8.906, 22.04], [2.828, 10.576, 23.307], [2.827, 10.573, 25.033], [4.274, 9.739, 25.54], [2.828, 10.576, 20.768], [2.829, 10.575, 19.04], [4.273, 9.739, 18.535], [1.383, 11.411, 22.04], [1.382, 13.08, 23.307], [1.381, 13.078, 25.033], [2.828, 12.244, 25.54], [1.382, 13.08, 20.767], [1.383, 13.08, 19.04], [2.826, 12.244, 18.535], [8.612, 3.896, 22.035], [8.61, 5.566, 23.308], [8.61, 5.564, 25.033], [10.056, 4.729, 25.54], [8.612, 5.567, 20.767], [8.613, 5.567, 19.04], [10.059, 4.736, 18.536], [7.166, 6.401, 22.038], [7.164, 8.071, 23.308], [7.164, 8.069, 25.034], [8.61, 7.234, 25.543], [7.166, 8.071, 20.768], [7.168, 8.071, 19.041], [8.617, 7.239, 18.544], [5.72, 8.906, 22.035], [5.718, 10.576, 23.304], [5.718, 10.573, 25.03], [7.164, 9.739, 25.541], [5.72, 10.576, 20.76], [5.721, 10.575, 19.03], [7.17, 9.739, 18.537], [4.274, 11.411, 22.033], [4.273, 13.079, 23.304], [4.273, 13.078, 25.03], [5.719, 12.243, 25.538], [4.274, 13.08, 20.76], [4.275, 13.08, 19.03], [5.721, 12.245, 18.526], [11.503, 3.896, 22.034], [11.502, 5.565, 23.308], [11.502, 5.564, 25.033], [12.949, 4.73, 25.541], [11.503, 5.566, 20.768], [11.505, 5.568, 19.041], [12.951, 4.735, 18.536], [10.057, 6.4, 22.04], [10.056, 8.07, 23.311], [10.056, 8.068, 25.037], [11.503, 7.234, 25.544], [10.057, 8.071, 20.777], [10.06, 8.071, 19.055], [11.505, 7.24, 18.553], [8.61, 8.906, 22.04], [8.609, 10.576, 23.308], [8.61, 10.573, 25.034], [10.056, 9.739, 25.544], [8.611, 10.575, 20.769], [8.614, 10.575, 19.042], [10.062, 9.739, 18.554], [7.165, 11.41, 22.034], [7.164, 13.079, 23.304], [7.164, 13.078, 25.03], [8.61, 12.244, 25.541], [7.165, 13.08, 20.761], [7.167, 13.08, 19.031], [8.616, 12.244, 18.537], [14.394, 3.897, 22.036], [14.394, 5.566, 23.307], [14.394, 5.564, 25.033], [15.84, 4.73, 25.542], [14.395, 5.567, 20.767], [14.397, 5.567, 19.04], [15.843, 4.732, 18.536], [12.949, 6.4, 22.04], [12.949, 8.07, 23.311], [12.948, 8.069, 25.036], [14.395, 7.234, 25.543], [12.949, 8.071, 20.777], [12.951, 8.071, 19.054], [14.393, 7.238, 18.542], [11.503, 8.906, 22.045], [11.502, 10.576, 23.311], [11.502, 10.573, 25.037], [12.949, 9.739, 25.544], [11.503, 10.576, 20.777], [11.505, 10.575, 19.055], [12.947, 9.739, 18.552], [10.056, 11.411, 22.04], [10.056, 13.08, 23.308], [10.056, 13.078, 25.034], [11.503, 12.244, 25.543], [10.057, 13.08, 20.768], [10.06, 13.08, 19.041], [11.505, 12.241, 18.543], [7.725, 0.015, 15.045], [5.785, 3.349, 15.06], [3.839, 0.015, 15.039], [3.858, 6.685, 15.06], [1.916, 3.341, 15.051], [-0.003, 0.02, 15.052], [-0.002, 6.667, 15.041], [9.649, 3.339, 15.053], [7.707, 6.682, 15.059], [5.784, 1.12, 13.739], [3.856, 4.456, 13.741], [1.922, 1.12, 13.723], [1.93, 7.794, 13.74], [-0.001, 4.451, 13.723], [9.642, 1.119, 13.724], [-1.932, 7.793, 13.738], [7.712, 4.455, 13.74], [5.783, 7.796, 13.74], [0.0, 8.91, 12.456], [3.857, 2.235, 12.449], [-3.858, 8.908, 12.448], [1.931, 5.571, 12.45], [-0.001, 2.232, 12.431], [3.856, 8.908, 12.449], [-1.931, 5.571, 12.448], [7.71, 2.234, 12.448], [5.784, 5.572, 12.457], [7.712, 0.0, 9.614], [5.784, 3.339, 9.614], [3.856, 0.0, 9.614], [3.856, 6.678, 9.614], [1.928, 3.339, 9.614], [0.0, 0.0, 9.614], [0.0, 6.678, 9.614], [9.64, 3.339, 9.614], [7.712, 6.678, 9.614], [5.784, 1.113, 8.329], [3.856, 4.452, 8.329], [1.928, 1.113, 8.329], [1.928, 7.792, 8.329], [0.0, 4.452, 8.329], [9.64, 1.113, 8.329], [-1.928, 7.792, 8.329], [7.712, 4.452, 8.329], [5.784, 7.792, 8.329], [0.0, 8.905, 7.0], [3.856, 2.226, 7.0], [-3.856, 8.905, 7.0], [1.928, 5.565, 7.0], [0.0, 2.226, 7.0], [3.856, 8.905, 7.0], [-1.928, 5.565, 7.0], [7.712, 2.226, 7.0], [5.784, 5.565, 7.0]]}, "structure_after_dft": {"cell_A": [[11.567, 0.0, 0.0], [-5.784, 10.018, 0.0], [0.0, 0.0, 32.544]], "symbols": ["W", "N", "Si", "N", "N", "Si", "N", "W", "N", "Si", "N", "N", "Si", "N", "W", "N", "Si", "N", "N", "Si", "N", "W", "N", "Si", "N", "N", "Si", "N", "W", "N", "Si", "N", "N", "Si", "N", "W", "N", "Si", "N", "N", "Si", "N", "W", "N", "Si", "N", "N", "Si", "N", "W", "N", "Si", "N", "N", "Si", "N", "W", "N", "Si", "N", "N", "Si", "N", "W", "N", "Si", "N", "N", "Si", "N", "W", "N", "Si", "N", "N", "Si", "N", "W", "N", "Si", "N", "N", "Si", "N", "W", "N", "Si", "N", "N", "Si", "N", "W", "N", "Si", "N", "N", "Si", "N", "W", "N", "Si", "N", "N", "Si", "N", "W", "N", "Si", "N", "N", "Si", "N", "Te", "Te", "Te", "Te", "Te", "Te", "Te", "Te", "Te", "Ni", "Ni", "Ni", "Ni", "Ni", "Ni", "Ni", "Ni", "Ni", "Te", "Te", "Te", "Te", "Te", "Te", "Te", "Te", "Te", "Te", "Te", "Te", "Te", "Te", "Te", "Te", "Te", "Te", "Ni", "Ni", "Ni", "Ni", "Ni", "Ni", "Ni", "Ni", "Ni", "Te", "Te", "Te", "Te", "Te", "Te", "Te", "Te", "Te"], "positions_A": [[5.709, 3.886, 22.043], [5.709, 5.555, 23.294], [5.709, 5.555, 25.029], [7.154, 4.72, 25.523], [5.709, 5.555, 20.791], [5.71, 5.555, 19.056], [7.156, 4.72, 18.564], [4.263, 6.39, 22.043], [4.264, 8.059, 23.295], [4.263, 8.059, 25.029], [5.709, 7.224, 25.523], [4.263, 8.06, 20.793], [4.263, 8.06, 19.059], [5.71, 7.226, 18.564], [2.818, 8.894, 22.046], [2.818, 10.564, 23.296], [2.817, 10.564, 25.03], [4.263, 9.729, 25.522], [2.817, 10.564, 20.795], [2.817, 10.564, 19.061], [4.262, 9.729, 18.566], [1.372, 11.399, 22.046], [1.371, 13.069, 23.295], [1.371, 13.068, 25.029], [2.817, 12.233, 25.522], [1.372, 13.068, 20.793], [1.372, 13.068, 19.059], [2.816, 12.232, 18.566], [8.601, 3.885, 22.043], [8.6, 5.554, 23.295], [8.6, 5.554, 25.03], [10.046, 4.72, 25.523], [8.601, 5.555, 20.794], [8.602, 5.556, 19.06], [10.048, 4.723, 18.567], [7.155, 6.39, 22.044], [7.154, 8.059, 23.295], [7.154, 8.059, 25.03], [8.6, 7.224, 25.524], [7.155, 8.06, 20.794], [7.156, 8.06, 19.06], [8.604, 7.227, 18.572], [5.709, 8.894, 22.043], [5.709, 10.564, 23.294], [5.709, 10.563, 25.028], [7.154, 9.729, 25.523], [5.709, 10.564, 20.791], [5.71, 10.564, 19.056], [7.158, 9.729, 18.567], [4.263, 11.399, 22.043], [4.263, 13.068, 23.294], [4.263, 13.068, 25.028], [5.709, 12.233, 25.522], [4.263, 13.068, 20.791], [4.264, 13.069, 19.055], [5.71, 12.234, 18.562], [11.493, 3.885, 22.043], [11.493, 5.554, 23.296], [11.492, 5.554, 25.03], [12.939, 4.72, 25.523], [11.493, 5.555, 20.796], [11.493, 5.556, 19.062], [12.938, 4.722, 18.566], [10.047, 6.389, 22.047], [10.046, 8.059, 23.298], [10.046, 8.059, 25.032], [11.492, 7.224, 25.525], [10.047, 8.059, 20.8], [10.048, 8.06, 19.069], [11.493, 7.227, 18.579], [8.6, 8.894, 22.047], [8.6, 10.564, 23.296], [8.6, 10.564, 25.03], [10.046, 9.729, 25.525], [8.601, 10.564, 20.796], [8.602, 10.564, 19.063], [10.049, 9.728, 18.579], [7.155, 11.399, 22.044], [7.155, 13.068, 23.294], [7.155, 13.068, 25.028], [8.6, 12.234, 25.523], [7.155, 13.068, 20.791], [7.156, 13.069, 19.056], [8.603, 12.232, 18.567], [14.384, 3.885, 22.043], [14.385, 5.554, 23.295], [14.384, 5.555, 25.029], [15.83, 4.72, 25.523], [14.384, 5.555, 20.793], [14.384, 5.556, 19.059], [15.83, 4.72, 18.564], [12.939, 6.389, 22.046], [12.939, 8.059, 23.298], [12.939, 8.059, 25.032], [14.385, 7.224, 25.524], [12.939, 8.059, 20.8], [12.938, 8.06, 19.068], [14.382, 7.226, 18.57], [11.493, 8.894, 22.049], [11.493, 10.565, 23.298], [11.492, 10.564, 25.032], [12.939, 9.729, 25.525], [11.493, 10.564, 20.8], [11.493, 10.564, 19.068], [12.937, 9.728, 18.578], [10.046, 11.399, 22.046], [10.047, 13.069, 23.295], [10.046, 13.068, 25.03], [11.492, 12.234, 25.524], [10.047, 13.068, 20.793], [10.047, 13.068, 19.059], [11.493, 12.23, 18.571], [7.72, 0.009, 15.011], [5.784, 3.348, 15.018], [3.847, 0.01, 15.01], [3.859, 6.681, 15.018], [1.922, 3.342, 15.014], [-0.003, 0.009, 15.014], [-0.0, 6.673, 15.01], [9.642, 3.34, 15.014], [7.706, 6.68, 15.017], [5.783, 1.12, 13.696], [3.854, 4.456, 13.695], [1.924, 1.119, 13.688], [1.929, 7.795, 13.696], [-0.001, 4.454, 13.687], [9.64, 1.119, 13.686], [-1.931, 7.795, 13.697], [7.711, 4.456, 13.693], [5.782, 7.796, 13.694], [-0.001, 8.909, 12.418], [3.855, 2.231, 12.414], [-3.857, 8.908, 12.414], [1.928, 5.57, 12.414], [-0.001, 2.23, 12.404], [3.855, 8.908, 12.413], [-1.93, 5.57, 12.413], [7.71, 2.231, 12.413], [5.782, 5.57, 12.418], [7.712, 0.0, 9.648], [5.784, 3.339, 9.648], [3.856, 0.0, 9.648], [3.856, 6.678, 9.648], [1.928, 3.339, 9.648], [0.0, 0.0, 9.648], [0.0, 6.678, 9.648], [9.64, 3.339, 9.648], [7.712, 6.678, 9.648], [5.784, 1.113, 8.368], [3.856, 4.452, 8.368], [1.928, 1.113, 8.368], [1.928, 7.792, 8.368], [0.0, 4.452, 8.368], [9.64, 1.113, 8.368], [-1.928, 7.792, 8.368], [7.712, 4.452, 8.368], [5.784, 7.792, 8.368], [0.0, 8.905, 7.044], [3.856, 2.226, 7.044], [-3.856, 8.905, 7.044], [1.928, 5.565, 7.044], [0.0, 2.226, 7.044], [3.856, 8.905, 7.044], [-1.928, 5.565, 7.044], [7.712, 2.226, 7.044], [5.784, 5.565, 7.044]]}}], "run_times": ["starting structure from the learned potential PET-MAD (166 atoms): 71 s on 16 vCPUs (AMD EPYC).", "r²SCAN+rVV10 relaxation in our DFT code (166 atoms): 1,133 s on 60 vCPUs (Intel Xeon).", "r²SCAN+rVV10 single point in our DFT code (166 atoms): 320 s on 60 vCPUs (AMD EPYC).", "r²SCAN+rVV10 single points on the whole and its two parts in our DFT code (166 atoms): 231 s on 60 vCPUs (AMD EPYC)."]}